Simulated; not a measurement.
{"formula": "ZnO", "space_group": "P3m1", "property": "band gap under pressure", "method": {"name": "r²SCAN, from cells of slightly less and more volume with the shape and atoms relaxed, at 0 K", "program": "dft", "known_error": "In our tests of r²SCAN on nine mostly stiff crystals without moments, the gap's dE/d ln V was on average 1.0 eV from the measured one and its dE/dP 7 meV per GPa, though a soft crystal's error per GPa can be many times that."}, "notes": ["The remaining notes are on the crystal's structure and ground state.", "The gap of an oxide of Zn, Cd, In or tetravalent Sn in r²SCAN is often half the real one."], "values": {"gap_slope_with_pressure_meV_per_GPa": 9.8, "gap_slope_with_log_volume_eV": -1.47, "least_direct_gap_slope_with_log_volume_eV": -1.47, "hydrostatic_bulk_modulus_GPa": 150}, "measured": ["Measured on ZnO (zincite, P63mc): bulk modulus 142.6 GPa (single crystal, 298 K, adiabatic, constant electric field).", "Measured on ZnO (hexagonal, P63mc): bulk modulus 143 GPa (293 K, polycrystal average from single-crystal data).", "Measured on ZnO (hexagonal, P63mc): bulk modulus 143.5 GPa (single crystal, 293 K, Reuss value from single-crystal elastic constants).", "Measured on ZnO (wurtzite, P63mc): pressure slope of the gap 24.7 meV/GPa (6 K, A valence band).", "Measured on ZnO (P63mc): pressure slope of the gap 23.5 meV/GPa."], "structure": {"cell": {"a": 3.229, "c": 15.686}, "sites": [["Zn", "1a", 0, 0, 0], ["Zn", "1a", 0, 0, 0.3334], ["Zn", "1a", 0, 0, 0.6665], ["Zn", "1b", "1/3", "2/3", 0.1669], ["Zn", "1b", "1/3", "2/3", 0.4999], ["Zn", "1c", "2/3", "1/3", 0.8334], ["O", "1a", 0, 0, 0.1261], ["O", "1a", 0, 0, 0.4592], ["O", "1a", 0, 0, 0.7927], ["O", "1b", "1/3", "2/3", 0.2927], ["O", "1b", "1/3", "2/3", 0.6258], ["O", "1c", "2/3", "1/3", 0.9592]], "relaxed_in": "r²SCAN", "starting_structure": "a calculated one from the Alexandria database"}, "ground_state": {"method": "r²SCAN", "program": "dft", "energy_above_hull_meV_per_atom": 0, "band_gap_eV": 1.2, "magnetic_order": "none"}, "notes_on_the_results": {"notes": ["With 2% less and more volume (steps of 0.02 in ln V), and the shape and atoms relaxed, the pressure changes by +3.14 and −2.87 GPa, which is a bulk modulus of 150 GPa. Each 1% of volume changes a by 0.33% and c by 0.33%.", "The r²SCAN gap changes by +29 meV when squeezed and by −30 meV when stretched, so dE/d ln V is −1.47 eV and dE/dP is 9.8 meV per GPa.", "The gap stays direct, so the least direct gap has nearly the same slope."]}, "run_times": {"this_property": ["r²SCAN relaxation in a fixed cell, 5 runs (12 atoms, 288 k-points): from 8 s (1 step) to 12 s (4 steps) on 16 vCPUs (AMD EPYC), summing to 47 s.", "r²SCAN single point with band energies, 3 runs (12 atoms, 98 k-points, bands at 30 k-points): 11 to 13 s each on 4 vCPUs (AMD EPYC), summing to 36 s.", "Together these used 15 vCPU-minutes."]}}